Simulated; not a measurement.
{"series": "Ions by the loss of AsH3 from MMe3(AsH3), in the gas", "what_changes": "the central atom, M", "about": "These values are gathered from the members' own records, and the series may have further members that aren't given here. A pair of members is compared in the methods that have both. The methods disagree on it if two put it in opposite orders, each by more than any stated margin, and it's otherwise too close to tell if one is within that margin. Signs are counted likewise. A percentage is null where the mean size is within the margin. Agreement between methods doesn't show that they're right.", "quantities": [{"quantity": "the threshold at 0 K of dissociative ionisation, in eV", "methods_and_checks": ["A threshold is the least energy that an electron has to bring for the parts at rest, with no barrier or resonance calculated, and a negative one means that the step gives out energy. Single points in PySCF, in a triple-zeta basis with diffuse functions (quadruple zeta for CCSD(T)), on ωB97X-D3(BJ) structures, with a shared spin–orbit shift and, unless the value is vertical, zero-point energy. A member may never have been made. Each ion has the lowest form that any start reached. Other isomers weren't searched for, and may lie lower. The check that follows covers only the members that are marked as within it. On 16 measured thresholds of dissociative ionisation (of halomethanes, three hydrides and three carbonyls), ωB97M-V is off by a mean of 0.25 eV (2.1%), which passes the limit of 3% that was set beforehand, as do its trends."], "members": [{"member": "e⁻ + BMe3(AsH3) → BMe3⁺ + AsH3 + 2 e⁻", "note": "BMe3(AsH3) has its AsH3 only loosely held, 3.4 Å from B at the nearest, with no true bond.", "ωB97M-V": 9.84, "PBE0-D3(BJ)": 9.67, "r²SCAN-D4": 9.51, "B2GP-PLYP-D3(BJ)": 9.86, "CCSD(T)": 10.0}, {"member": "e⁻ + AlMe3(AsH3) → AlMe3⁺ + AsH3 + 2 e⁻", "ωB97M-V": 9.19, "PBE0-D3(BJ)": 9.13, "r²SCAN-D4": 9.0, "B2GP-PLYP-D3(BJ)": 9.22, "CCSD(T)": 9.28}, {"member": "e⁻ + GaMe3(AsH3) → GaMe3⁺ + AsH3 + 2 e⁻", "ωB97M-V": 8.78, "PBE0-D3(BJ)": 8.71, "r²SCAN-D4": 8.6, "B2GP-PLYP-D3(BJ)": 8.82, "CCSD(T)": 8.89}], "agreement": {"margin": 0.05, "all methods": {"on_each_member's_sign": {"agree": 3, "disagree": 0}, "on_each_pair's_order": {"agree": 3, "disagree": 0}}, "PBE0-D3(BJ) against ωB97M-V": {"on_each_member's_sign": {"agree": 3, "disagree": 0}, "on_each_pair's_order": {"agree": 3, "disagree": 0}, "mean_difference": -0.1, "mean_absolute_difference_as_percent_of_the_mean_size": 1.1, "mean_absolute_difference_in_changes_between_members_as_percent_of_their_mean_size": 10.4}, "r²SCAN-D4 against ωB97M-V": {"on_each_member's_sign": {"agree": 3, "disagree": 0}, "on_each_pair's_order": {"agree": 3, "disagree": 0}, "mean_difference": -0.233, "mean_absolute_difference_as_percent_of_the_mean_size": 2.5, "mean_absolute_difference_in_changes_between_members_as_percent_of_their_mean_size": 14.2}, "B2GP-PLYP-D3(BJ) against ωB97M-V": {"on_each_member's_sign": {"agree": 3, "disagree": 0}, "on_each_pair's_order": {"agree": 3, "disagree": 0}, "mean_difference": 0.03, "mean_absolute_difference_as_percent_of_the_mean_size": 0.3, "mean_absolute_difference_in_changes_between_members_as_percent_of_their_mean_size": 1.9}, "CCSD(T) against ωB97M-V": {"on_each_member's_sign": {"agree": 3, "disagree": 0}, "on_each_pair's_order": {"agree": 3, "disagree": 0}, "mean_difference": 0.12, "mean_absolute_difference_as_percent_of_the_mean_size": 1.3, "mean_absolute_difference_in_changes_between_members_as_percent_of_their_mean_size": 6.6}}}, {"quantity": "the threshold at 0 K of dissociative attachment, with the electron on what remains, in eV", "methods_and_checks": ["A threshold is the least energy that an electron has to bring for the parts at rest, with no barrier or resonance calculated, and a negative one means that the step gives out energy. Single points in PySCF, in a triple-zeta basis with diffuse functions (quadruple zeta for CCSD(T)), on ωB97X-D3(BJ) structures, with a shared spin–orbit shift and, unless the value is vertical, zero-point energy. A member may never have been made. Each ion has the lowest form that any start reached. Other isomers weren't searched for, and may lie lower. Thresholds of attachment aren't checked against measurements."], "members": [{"member": "e⁻ + AlMe3(AsH3) → AlMe3⁻ + AsH3", "ωB97M-V": 0.49, "PBE0-D3(BJ)": 0.38, "r²SCAN-D4": 0.28, "B2GP-PLYP-D3(BJ)": 0.49, "CCSD(T)": 0.34}, {"member": "e⁻ + GaMe3(AsH3) → GaMe3⁻ + AsH3", "ωB97M-V": 0.4, "PBE0-D3(BJ)": 0.39, "r²SCAN-D4": 0.29, "B2GP-PLYP-D3(BJ)": 0.48, "CCSD(T)": 0.33}], "agreement": {"margin": 0.05, "all methods": {"on_each_member's_sign": {"agree": 2, "disagree": 0}, "on_each_pair's_order": {"agree": 0, "disagree": 0, "too_close_to_tell": 1}}, "PBE0-D3(BJ) against ωB97M-V": {"on_each_member's_sign": {"agree": 2, "disagree": 0}, "on_each_pair's_order": {"agree": 0, "disagree": 0, "too_close_to_tell": 1}, "mean_difference": -0.06, "mean_absolute_difference_as_percent_of_the_mean_size": 13.5, "mean_absolute_difference_in_changes_between_members_as_percent_of_their_mean_size": 111.1}, "r²SCAN-D4 against ωB97M-V": {"on_each_member's_sign": {"agree": 2, "disagree": 0}, "on_each_pair's_order": {"agree": 0, "disagree": 0, "too_close_to_tell": 1}, "mean_difference": -0.16, "mean_absolute_difference_as_percent_of_the_mean_size": 36.0, "mean_absolute_difference_in_changes_between_members_as_percent_of_their_mean_size": 111.1}, "B2GP-PLYP-D3(BJ) against ωB97M-V": {"on_each_member's_sign": {"agree": 2, "disagree": 0}, "on_each_pair's_order": {"agree": 0, "disagree": 0, "too_close_to_tell": 1}, "mean_difference": 0.04, "mean_absolute_difference_as_percent_of_the_mean_size": 9.0, "mean_absolute_difference_in_changes_between_members_as_percent_of_their_mean_size": 88.9}, "CCSD(T) against ωB97M-V": {"on_each_member's_sign": {"agree": 2, "disagree": 0}, "on_each_pair's_order": {"agree": 0, "disagree": 0, "too_close_to_tell": 1}, "mean_difference": -0.11, "mean_absolute_difference_as_percent_of_the_mean_size": 24.7, "mean_absolute_difference_in_changes_between_members_as_percent_of_their_mean_size": 88.9}}}]}